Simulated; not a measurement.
{"formula": "PbF2", "space_group": "Fm-3m", "property": "the elastic constants, and the bulk, shear and Young's moduli", "method": {"name": "small strains, starting from the crystal as relaxed in r²SCAN", "program": "VASP 6.6.1", "run_in": "r²SCAN", "as_run": ["VASP strained the relaxed crystal, in r²SCAN."], "in_general": "The cell is strained slightly along each independent direction, its atoms are relaxed, and the elastic constants are read from the stresses, in the ground state's own method and magnetic order. The moduli are Hill's means for a dense polycrystal at 0 K. They say how a perfect crystal gives at first, and nothing of when it yields or breaks. Our DFT code, VASP or ABINIT gives the forces and stresses, and our own scripts fit the constants to them. Outside our DFT code they also relax the atoms, and they correct VASP's stress for its cutoff."}, "notes": ["VASP strained the relaxed crystal, in r²SCAN."], "structure": {"cell": {"a": 5.924}, "sites": [["Pb", "4a", 0, 0, 0], ["F", "8c", 0.25, 0.25, 0.25]], "relaxed_in": "r²SCAN", "starting_structure": "a measured one from the Crystallography Open Database"}, "values": {"bulk_modulus_in_GPa": 77, "shear_modulus_in_GPa": 25, "Young's_modulus_in_GPa": 67}, "notes_on_the_results": {"notes": ["Elastic constants in GPa (atoms relaxed under strains of about 1%): C₁₁ = 113, C₁₂ = 59.0, C₄₄ = 23.1.", "A polycrystal, by Hill's mean: bulk modulus 77.0 GPa, shear modulus 24.6 GPa, Young's modulus 66.6 GPa, Poisson's ratio 0.36."]}, "run_times": {"this_calculation": ["The learned potential PET-OMat, finite-difference Hessian to precondition DFT's relaxation, 2 runs (3 atoms): 9 s each on 4 vCPUs (AMD EPYC).", "VASP, r²SCAN relaxation in a fixed cell for the elastic constants, 2 runs (3 atoms, 7×7×7 k-mesh, 2 steps): 57 to 60 s each on 4 vCPUs (Intel Xeon).", "Together these used 9.0 vCPU-minutes."]}}